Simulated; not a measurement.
{"formula": "Ca2Ni3PdGe4", "space_group": "P-4m2", "property": "relaxed structure and formation energy", "method": {"name": "r²SCAN", "program": "dft", "known_error": "On alloys and other crystals with few anions or none in our tests, it missed measured formation enthalpies by 0.05 eV per atom and volumes by 1.5% on average. Its competing phases and elements may have used any of our builds. Put on one zero, their energies agreed within 0.13 meV per atom in nine of ten, but about one magnetic run in fifty ended in another state."}, "notes": ["A learned potential took the relaxation's first steps, and DFT finished it. No distortion of lower symmetry was looked for, except any that an order of spins or orbitals brings, so the crystal may be unstable against one.", "The hull is built from a list of measured and predicted phases of these elements, in the same method. Most of those were relaxed by a learned potential and then loosely by DFT, which in a few left the potential's cell as it was.", "In our tests the cohesive energies of 22 transition metals missed by 0.4 eV per atom on average, and a compound carries its elements' errors in proportion.", "The states at the Fermi level are averaged over about 0.1 eV.", "A label such as Ni1 counts that element's sites, in the structure's order.", "Our list of phases has no other structure of this formula, so none was compared."], "structure": {"cell": {"a": 4.12, "c": 9.823}, "sites": [["Ca", "2g", 0, 0.5, 0.2553], ["Ni", "1a", 0, 0, 0], ["Ni", "2g", 0, 0.5, 0.6232], ["Pd", "1b", 0.5, 0.5, 0], ["Ge", "1c", 0.5, 0.5, 0.5], ["Ge", "1d", 0, 0, 0.5], ["Ge", "2g", 0, 0.5, 0.8632]], "relaxed_in": "r²SCAN", "before_relaxation": {"source": "a calculated one from the Alexandria database", "space_group": "P-4m2", "cell": {"a": 4.135, "c": 10.037}, "sites": [["Ca", "2g", 0, 0.5, 0.2557], ["Ni", "1a", 0, 0, 0], ["Ni", "2g", 0, 0.5, 0.6254], ["Pd", "1b", 0.5, 0.5, 0], ["Ge", "1c", 0.5, 0.5, 0.5], ["Ge", "1d", 0, 0, 0.5], ["Ge", "2g", 0, 0.5, 0.8623]]}}, "values": {"formation_energy_eV_per_atom": -0.572, "energy_above_hull_meV_per_atom": 29, "cohesive_energy_eV_per_atom": 4.35, "band_gap_eV": 0.0, "states_at_fermi_level_per_eV_per_atom": 0.52, "unenhanced_sommerfeld_coefficient_mJ_per_K2_per_mol_of_atoms": 1.22, "density_g_per_cm3": 6.51, "volume_Å3_per_atom": 16.67, "magnetic_order": "none", "dimensions_of_bonding": 3, "is_polar": false, "nearest_neighbours_Å": {"Ni–Ge": 2.36, "Pd–Ge": 2.46, "Ca–Ge": 3.14}, "neighbours": {"Ca": "8 Ge (4 at 3.14 and 4 at 3.17 Å), 6 Ni (4 at 3.15 and 2 at 3.25 Å) and 2 Pd at 3.25 Å", "Ni1": "4 Ge at 2.46 Å, 4 Pd at 2.91 Å and 4 Ca at 3.25 Å", "Ni2": "5 Ge (1 at 2.36 and 4 at 2.39 Å) and 4 Ca at 3.15 Å", "Pd": "4 Ge at 2.46 Å, 4 Ni at 2.91 Å and 4 Ca at 3.25 Å", "Ge1 and Ge2": "4 Ni at 2.39 Å, 4 Ge at 2.91 Å and 4 Ca at 3.17 Å [distorted cuboctahedron]", "Ge3": "3 Ni (1 at 2.36 and 2 at 2.46 Å), 2 Pd at 2.46 Å and 4 Ca at 3.14 Å"}, "shortest_distances_of_other_pairs_Å": {"Ni–Ni": 3.79}, "lowest_mixture_of_other_formulas": [{"formula": "CaNi2Ge2", "space_group": "I4/mmm", "share_of_atoms": 0.75, "formation_energy_eV_per_atom": -0.557, "structure_is_from": "the Materials Project"}, {"formula": "CaPd2Ge2", "space_group": "I4/mmm", "share_of_atoms": 0.25, "formation_energy_eV_per_atom": -0.729, "structure_is_from": "the Materials Project"}], "energy_above_that_mixture_meV_per_atom": 29}, "notes_on_the_results": {"notes": ["The formation energy is relative to fcc Ca, ferromagnetic fcc Ni, fcc Pd (ferromagnetic in r²SCAN, unlike the real metal; the moments lower that metal by about 10 meV per Pd atom) and diamond Ge.", "No lower state came from starting with parallel or opposed spins."]}, "run_times": {"relaxation_and_ground_state": ["The learned potential PET-OMat, first guess at the structure, which DFT may not use (10 atoms): 9 s on 4 vCPUs (Intel Xeon).", "r²SCAN single point, 10 runs: from 13 s (10 atoms, 196 k-points, light settings) to 70 s (20 atoms, 98 k-points, spin-polarised, light settings) on 4 vCPUs (AMD EPYC), summing to 5.1 min.", "r²SCAN single point (20 atoms, 128 k-points, spin-polarised, light settings): 29 s on 16 vCPUs (AMD EPYC).", "r²SCAN relaxation, 2 runs (10 atoms): 12 s (256 k-points, 5 steps) and 19 s (576 k-points, 4 steps) on 16 vCPUs (AMD EPYC).", "r²SCAN single point with band energies (10 atoms, 256 k-points, bands at 144 k-points): 17 s on 16 vCPUs (AMD EPYC).", "Together these used 42 vCPU-minutes."]}}